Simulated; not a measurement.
{"formula": "Ca2Zn2Bi3", "space_group": "C2/m", "property": "surface energy and work function", "of": {"face": "(1 0 -1)", "termination": "Bi, with Zn at 0.39 Å beneath it as cut"}, "method": {"name": "r²SCAN+rVV10 on a slab", "program": "dft", "known_error": "In our r²SCAN tests, work functions were 0.2 eV too low on average and up to 0.7 (37 faces of 16 crystals), and five elements' mean surface energies within 21% of measurement; compounds' are untested."}, "notes": ["The surface stress is rough: in our test on one face of a metal, it went from 0.8 to 1.9 N/m with the mesh and the thickness.", "The cut breaks 9.5 Ca–Bi (3.22 to 3.35 Å), 6.3 Ca–Zn (3.62 Å), 3.2 Zn–Bi (2.76 Å) and 1.6 Bi–Bi (3.00 Å) bonds per nm², for the two new faces together.", "The slab is bare and stoichiometric. A learned potential (PET-OMat) chose its cut and starting positions, from which r²SCAN+rVV10 relaxed it. A reconstruction may have been missed, and no other thickness was tried.", "The values leave out spin–orbit coupling."], "caution": "The crystal's structure or ground state is in some doubt; see the notes after the results.", "values": {"surface_energy_J_per_m2": 0.55, "work_function_eV": 4.42, "tensile_surface_stress_averaged_over_directions_N_per_m": 1.2, "outer_atoms_move_out_from_slab_middle_A": {"Bi": -0.04}}, "structure": {"cell": {"a": 16.794, "b": 4.592, "c": 12.43, "beta": 126.14}, "sites": [["Ca", "4i", 0.0863, 0, 0.4315], ["Ca", "4i", 0.2418, 0, 0.8404], ["Zn", "4i", 0.0946, 0, 0.1658], ["Zn", "4i", 0.4602, 0, 0.192], ["Bi", "4i", 0.1167, 0, 0.9627], ["Bi", "4i", 0.3337, 0, 0.6745], ["Bi", "4i", 0.4033, 0, 0.364]], "relaxed_in": "r²SCAN+rVV10", "starting_structure": "a calculated one from the Alexandria database", "slab": {"atoms": 28, "thickness_A": 12.2, "surface_cell": {"a": 4.59, "b": 13.8, "gamma": 90.0}}}, "ground_state": {"method": "r²SCAN+rVV10", "program": "dft", "energy_above_hull_meV_per_atom": 40, "magnetic_order": "none"}, "notes_on_the_results": {"notes": ["Another cut of this face gives 0.56 J/m².", "The remaining notes are on the crystal's structure and ground state.", "The ground state's bands, in r²SCAN+rVV10, touch or overlap only slightly, and that functional can close a real gap.", "Spin–orbit coupling takes the ground state's density of states at the Fermi level from 0.02 to 0.06 per eV per atom."]}, "run_times": {"this_property": ["The learned potential PET-OMat, first guess at the structure, which DFT may not use (14 atoms): 9 s on 4 vCPUs (AMD EPYC).", "The learned potential PET-OMat, screening and relaxations of candidate slabs, 3 runs (at most 112 atoms): from 45 s (1 face) to 6.5 min (16 faces) on 16 vCPUs (AMD EPYC), summing to 8.2 min.", "r²SCAN+rVV10 relaxation in a fixed cell, 4 runs (cell with vacuum): from 4.4 min (28 atoms, 24 k-points, 4 steps) to 31 min (70 atoms, 9 k-points, 7 steps) on 16 vCPUs, summing to 51 min.", "r²SCAN+rVV10 single point, 7 runs: from 43 s (14 atoms, 528 k-points) to 14 min (70 atoms, 20 k-points, cell with vacuum) on 16 vCPUs, summing to 26 min.", "r²SCAN+rVV10 single point with band energies (70 atoms, 20 k-points, bands at 14 k-points, cell with vacuum): 24 min on 16 vCPUs (Intel Xeon).", "Together these used 29 vCPU-hours.", "These runs were for 4 cuts of its faces together."]}}